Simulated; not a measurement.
{"formula": "ScZn11", "space_group": "I4_1/amd", "property": "Bader charges", "method": {"name": "r²SCAN, with Bader's analysis of the density", "program": "our DFT code", "known_error": "In our tests on over 100 crystals, our DFT code's and VASP's mean charges of an element differed by 0.01 e in the median, and by about 0.3 e at most, in perchlorates, where our DFT code's match a calculation with all the electrons."}, "notes": ["Sites are numbered by element in the order of the structure's list, and are given only where an element's atoms differ by 0.05 e or more.", "A Bader charge is not an oxidation state: in a salt it's usually smaller, and in an alloy it also counts how the atoms share the space.", "Our own script averages the atoms' charges, and gives any maximum of the density on a bond between two like atoms of a non-metal or metalloid to those atoms.", "Electrons between the atoms, as in an electride, count as an atom's unless the density has a maximum there."], "structure": {"origin_choice": 2, "cell": {"a": 10.359, "c": 6.649}, "sites": [["Sc", "4a", 0, 0.75, 0.125], ["Zn", "4b", 0, 0.25, 0.375], ["Zn", "8d", 0, 0, 0.5], ["Zn", "32i", 0.1209, 0.0462, 0.1746]], "relaxed_in": "r²SCAN", "starting_structure": "a calculated one from the Alexandria database"}, "values": {"mean_charges_e": {"Sc": 1.54, "Zn": -0.14}, "charges_of_unlike_sites_e": {"Zn1": 0.01, "Zn2": -0.15, "Zn3": -0.16}, "mean_basin_volumes_Å3": {"Sc": 13.6, "Zn": 15.0}}, "ground_state": {"method": "r²SCAN", "program": "our DFT code", "energy_above_hull_meV_per_atom": 21, "magnetic_order": "none"}, "run_times": {"this_property": ["Our DFT code, r²SCAN single point with Bader charges (24 atoms, 256 k-points): 30 s on 16 vCPUs (Intel Xeon)."]}}